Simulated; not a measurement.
{"property": "how strain changes a hop's barrier", "host": "bcc Ta", "formula": "Ta", "defect": "Ru on a site of Ta paired with a vacancy of Ta", "symbol": "Ru_Ta–v_Ta", "method": "Plane-wave PAW DFT, in a supercell of 128 sites with 4×4×4 k-points, Methfessel–Paxton smearing of 0.2 eV and the defect's own symmetry, at 0 K and without vibrations, dispersion or spin–orbit coupling. The starts are the lowest form and the highest saddle of the lowest path for long-range travel that a search with elastic bands had found in r²SCAN, without strain and with an older build. That path keeps the vacancy within 4.7 Å of the guest. PBEsol relaxed the atoms to 0.005 eV/Å without strain, and to 0.01 at each strain of the series. The saddle, to twice those forces, came from a minimum-mode search on 2×2×2 k-points that tested its curvature and order once but not its ends, and was mostly followed by relaxations across that mode and our own Newton steps along it. r²SCAN and RPBE each moved the atoms again, without strain. Each method has its own lattice and elastic constants, and its cutoff's middle is 390 eV in PBEsol, 450 eV in r²SCAN and 390 eV in RPBE. Each relaxed cell was searched for lower electronic states of that symmetry. A strained one starts from the unstrained structure and magnetic order, so another form may come lower under strain. Dipoles come from the stress less the perfect supercell's, averaged over the defect's own symmetry.", "known_error": "This kind missed its check against measurements. The main methods missed five measured migration volumes, all small and four of them in metals, by 93% of their mean size on average, and one in its sign. PBEsol came within 15% on average of ten activation volumes of diffusion in Cu, Ag, Au and Al, but those are mostly the vacancy's formation. Five interstitials' anisotropies at rest in bcc metals came within 4% on average, though four were measured only as one range. No compound or saddle's anisotropy was checked. The k-mesh suits the barrier and the migration volume, in which its error mostly cancels, but is coarse for each state's own relaxation volume and dipole. ", "definitions": "Strain and stress are positive in tension. The conventional cell's a lies along x and its b in the plane of x and y, and tensors are listed as xx, yy, zz, yz, xz and xy. The elastic dipole is minus the formation energy's slope in the strain, with the atoms' chemical potentials fixed. The relaxation volume is that energy's slope in the pressure, where 1 Å³ is 6.24 meV/GPa. It's the crystal's change of volume at a fixed number of sites. An atom's listed neighbours are only its nearest, and may leave out bonds that are over about a tenth longer. So these volumes and the series leave out the new site that a vacancy's atom may take elsewhere, which its formation volume and enthalpy would include. The barrier is the saddle's energy over the lowest form's, which needn't lie beside it, and leaves out the defect's formation. The migration dipole is the saddle's less the mean over the lowest form's orientations, and a positive migration volume means that pressure raises the barrier. Under biaxial strain the crystal is a film on the named plane with a free face, and under uniaxial stress a bar along the named direction with free sides, both by linear elasticity. Slopes are for the printed orientation under each equivalent plane or direction. The series takes at each sign the one that lowers the energy most, as if the defect could turn, and does so for the form and the saddle separately, so it gives the easiest copy of this hop, which needn't be enough for long-range travel. The barrier's slopes hold only while a strain splits the lowest form's orientations by less than kT.", "notes": [], "host_crystal": {"space_group": "Im-3m", "a_b_c_Å": {"PBEsol": [3.281, 3.281, 3.281], "r²SCAN": [3.304, 3.304, 3.304], "RPBE": [3.339, 3.339, 3.339]}, "volume_per_atom_Å3": {"PBEsol": 17.65, "r²SCAN": 18.04, "RPBE": 18.61}, "bulk_modulus_GPa": {"PBEsol": 206, "r²SCAN": 201, "RPBE": 186}, "elastic_constants_in_PBEsol_GPa": {"C11": 286, "C12": 166, "C44": 77}}, "lowest_form": {"structure_in_PBEsol": {"point_group_within_0.04_Å": "4mm", "in_words": "One Ru has 8 Ta at 2.76 to 2.77 Å, and lies on a site of Ta, which in the perfect crystal has 8 neighbours at a mean 2.84 Å. A site of Ta, which in the perfect crystal has 8 neighbours at a mean 2.84 Å, is empty, with 8 Ta at 2.68 to 2.70 Å from its middle.", "nearest_atoms_Å": ["Ru -1.66 0.00 0.00", "Ta 3.20 1.55 -1.55", "Ta 3.20 1.55 1.55", "Ta 3.20 -1.55 -1.55", "Ta 3.20 -1.55 1.55", "Ta 0.06 1.54 -1.54", "Ta 0.06 1.54 1.54", "Ta 0.06 -1.54 -1.54", "Ta 0.06 -1.54 1.54", "Ta -3.21 -1.61 -1.61", "Ta -3.21 -1.61 1.61", "Ta -3.21 1.61 -1.61", "Ta -3.21 1.61 1.61"]}, "Bader_charges_and_volumes_in_PBEsol": "Ru -1.36 e and 20.0 Å³", "elastic_dipole_eV": {"PBEsol": [-16.8, -16.8, -16.8, 0.0, 0.0, 0.0], "r²SCAN": [-17.3, -17.0, -17.0, 0.0, 0.0, 0.0], "RPBE": [-16.3, -16.0, -16.0, 0.0, 0.0, 0.0]}, "relaxation_volume_Å3": {"PBEsol": -13.1, "r²SCAN": -13.6, "RPBE": -13.8}}, "saddle": {"structure_in_PBEsol": {"point_group_within_0.04_Å": "3m", "in_words": "One Ru has 6 Ta at 2.70 to 2.77 Å, and lies 1.01 Å from a site of Ta, which in the perfect crystal has 8 neighbours at a mean 2.84 Å. A site of Ta, which in the perfect crystal has 8 neighbours at a mean 2.84 Å, is empty, with 1 Ru at 1.84 Å and 7 Ta at 2.64 to 2.77 Å from its middle.", "nearest_atoms_Å": ["Ru -0.53 -0.53 0.53", "Ta 2.05 -1.01 -2.05", "Ta 2.05 2.05 1.01", "Ta -1.01 2.05 -2.05", "Ta -2.81 0.50 -0.50", "Ta 0.50 0.50 2.81", "Ta 0.50 -2.81 -0.50", "Ta 2.10 2.10 -2.10", "Ta 2.14 -1.06 1.06", "Ta -1.06 2.14 1.06", "Ta -1.06 -1.06 -2.14"]}, "Bader_charges_and_volumes_in_PBEsol": "Ru -1.03 e and 21.7 Å³", "elastic_dipole_eV": {"PBEsol": [-14.7, -14.7, -14.7, 0.7, 0.7, -0.7], "r²SCAN": [-15.0, -15.0, -15.0, 0.7, 0.7, -0.7], "RPBE": [-13.7, -13.7, -13.7, 0.5, 0.5, -0.5]}, "relaxation_volume_Å3": {"PBEsol": -11.4, "r²SCAN": -12.0, "RPBE": -11.8}}, "hop": {"largest_moves_between_its_ends": "Ru by (0.9, 0.9, -0.9) Å", "barrier_eV": {"PBEsol": 1.86, "r²SCAN": 2.01, "RPBE": 1.76}, "migration_dipole_eV": {"PBEsol": [2.1, 2.1, 2.1, 0.7, 0.7, -0.7], "r²SCAN": [2.1, 2.1, 2.1, 0.7, 0.7, -0.7], "RPBE": [2.3, 2.3, 2.3, 0.5, 0.5, -0.5]}, "migration_volume_Å3": {"PBEsol": 1.6, "r²SCAN": 1.7, "RPBE": 2.0}, "slopes_of_the_barrier": {"meV_per_%_of_biaxial_strain": {"(1 1 0), (1 0 -1), (0 1 -1)": {"PBEsol": -35, "r²SCAN": -33, "RPBE": -34}, "(1 -1 0), (1 0 1), (0 1 1)": {"PBEsol": -6, "r²SCAN": -7, "RPBE": -12}}, "meV_per_%_of_strain_under_uniaxial_stress": {"[1 0 0], [0 1 0], [0 0 1]": {"PBEsol": -6, "r²SCAN": -5, "RPBE": -6}}}, "classical_rates_with_an_assumed_prefactor_of_1e13_per_s": {"at_400_°C": {"log10_of_hops_per_s": {"PBEsol": -1.0, "r²SCAN": -2.1, "RPBE": -0.2}, "factor_at_1_GPa_of_pressure": {"PBEsol": 0.84, "r²SCAN": 0.84, "RPBE": 0.81}, "range_of_the_methods_in_decades": 1.9}}}, "agreement_of_the_methods": "Each of the defect's volumes and slopes has 3 methods. Of the 5 that aren't close to zero, they agree on every sign, and their range is a median 6% of the largest size.", "series_in_PBEsol": {"hydrostatic_pressure": {"volume_change_%": [-1.5, 0.0, 1.5], "pressure_GPa": [3.18, 0.0, -3.0], "lowest_form": {"mean_distance_from_Ru_to_its_8_nearest_Ta_Å": [2.749, 2.762, 2.775], "mean_distance_from_an_empty_site_of_Ta_to_its_neighbours_Å": [2.671, 2.688, 2.706]}, "saddle": {"mean_distance_from_Ru_to_its_6_nearest_Ta_Å": [2.724, 2.738, 2.751], "mean_distance_from_an_empty_site_of_Ta_to_its_neighbours_Å": [2.582, 2.598, 2.614]}, "barrier_eV": [1.895, 1.864, 1.831]}, "biaxial_strain_on_(1 1 0)_unless_another_is_named": {"strain_%": [-2.0, -1.0, 0.0, 1.0, 2.0], "stress_GPa": [-6.45, -3.11, 0.0, 2.81, 5.25], "volume_change_per_unit_strain": 0.96, "lowest_form": {"mean_distance_from_Ru_to_its_8_nearest_Ta_Å": [2.746, 2.754, 2.762, 2.77, 2.777], "mean_distance_from_an_empty_site_of_Ta_to_its_neighbours_Å": [2.664, 2.677, 2.688, 2.698, 2.708]}, "saddle": {"plane": ["(1 -1 0)", "(1 -1 0)", null, "(1 1 0)", "(1 1 0)"], "mean_distance_from_Ru_to_its_6_nearest_Ta_Å": [2.729, 2.733, 2.738, 2.751, 2.763], "mean_distance_from_an_empty_site_of_Ta_to_its_neighbours_Å": [2.573, 2.585, 2.598, 2.607, 2.615]}, "barrier_eV": [1.835, 1.86, 1.864, 1.817, 1.751]}, "uniaxial_stress_along_[1 0 0]_unless_another_is_named": {"strain_%": [-1.0, 0.0, 1.0], "stress_GPa": [-1.66, 0.0, 1.61], "volume_change_per_unit_strain": 0.26, "lowest_form": {"direction": ["[0 1 0]", null, "[1 0 0]"], "mean_distance_from_Ru_to_its_8_nearest_Ta_Å": [2.76, 2.762, 2.765], "mean_distance_from_an_empty_site_of_Ta_to_its_neighbours_Å": [2.686, 2.688, 2.694]}, "saddle": {"mean_distance_from_Ru_to_its_6_nearest_Ta_Å": [2.736, 2.738, 2.74], "mean_distance_from_an_empty_site_of_Ta_to_its_neighbours_Å": [2.595, 2.598, 2.601]}, "barrier_eV": [1.865, 1.864, 1.854]}}, "run_times": ["PBEsol relaxation and search for lower states of the perfect supercell, in the DFT code (128 atoms): 106 s on 32 vCPUs (AMD EPYC).", "PBEsol relaxation and search for lower states, in the DFT code (127 atoms): 584 s on 32 vCPUs (AMD EPYC).", "PBEsol relaxations and searches for lower states under strain of the perfect supercell, in the DFT code, 5 runs (128 atoms): 295 to 875 s each on 32 vCPUs (AMD EPYC, Intel Xeon).", "PBEsol relaxations and searches for lower states under strain, in the DFT code, 3 runs (127 atoms): 1,745 to 4,339 s each on 32 vCPUs (AMD EPYC, AMD EPYC 9755).", "PBEsol saddle search, in the DFT code (127 atoms): 1,577 s on 32 vCPUs (AMD EPYC 9755).", "PBEsol saddle search and search for lower states, in the DFT code (127 atoms): 816 s on 32 vCPUs (AMD EPYC).", "PBEsol saddle searches and searches for lower states under strain, in the DFT code, 3 runs (127 atoms): 1,708 to 6,192 s each on 32 vCPUs (Intel Xeon).", "r²SCAN relaxation and search for lower states of the perfect supercell, in the DFT code (128 atoms): 153 s on 32 vCPUs (AMD EPYC).", "r²SCAN relaxation and search for lower states, in the DFT code (127 atoms): 1,839 s on 32 vCPUs (Intel Xeon).", "r²SCAN saddle search and search for lower states, in the DFT code (127 atoms): 2,014 s on 32 vCPUs (Intel Xeon).", "RPBE relaxation and search for lower states of the perfect supercell, in the DFT code (128 atoms): 99 s on 32 vCPUs (AMD EPYC).", "RPBE relaxation and search for lower states, in the DFT code (127 atoms): 959 s on 32 vCPUs (AMD EPYC).", "RPBE saddle search and search for lower states, in the DFT code (127 atoms): 2,480 s on 32 vCPUs (Intel Xeon)."]}